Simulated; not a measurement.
{"material": "amorphous SiO₂/largely crystalline HfO₂ with an oxide layer of 50% Ge and 50% Nb", "family": "dipole layers between amorphous silica and largely crystalline hafnia", "design": {"dopant": "Nb", "codopant": "Ge", "share": 50}, "added_cations_1e14_per_cm2": {"Ge": 3.63, "Nb": 3.63}, "method": "Learned potentials made this structure. NEP89 quenched the two films, and PET-MAD relaxed them, and then, with every mass set to 25 u, melted the middle of the stack at 5000 K, held it at 3200 K for 4.5 ps, cooled it to 1400 K in 9 ps and then to 100 K, and relaxed it. r²SCAN at 500 eV (PAW, Γ point, dipole correction) then relaxed it for up to 12 steps, towards 0.12 eV/Å. Atoms tagged 0 stayed where the potentials put them, and those tagged 2 moved as one body. The undoped stacks' and crystalline oxides' values were calculated beforehand in the DFT code, with the same PAW files. A threshold shift is the vacuum step of a blank, which is the same stack with a layer of HfO₂, less this stack's.", "check_against_measurements": "This method missed its check: for six elements, differences between mean shifts were 0.32 V off, where 0.25 was allowed and predicting no change gives 0.44. That supports a large change's direction, and not its size. The other quantities are unchecked. No measured shift was compared for Ge. No measured shift was compared for Nb.", "limits": "There is no silicon channel, gate metal or fixed charge, and the layer was put at the interface by hand. The potentials have no explicit long-range electrostatics. PET-MAD's energies favour large dipoles more than r²SCAN's do, so it probably exaggerates differences between layers. The slab's free faces can set its gap. The melt's height is fixed by an assumed volume for each oxide, which the added thickness mostly repeats.", "note": "This is one small glass. Its step scatters from glass to glass by 0.6 to 1.2 V, depending on the layer, so only the mean of many is a prediction. A state's shares are as the DFT code divides it among the atoms, and another division would give other shares.", "zero_of_the_shifts": "The blank only adds HfO₂ to HfO₂, which should shift nothing, yet its vacuum step lies 0.26 ± 0.05 V from that of the stack with no layer, for an unknown cause. So the zero of these shifts is unsure by about that much, and those from the blank were mostly more negative than the measured ones. This layer's mean shift is negative from the blank and positive from the stack with no layer, so the calculation doesn't show which way it moves a threshold.", "threshold_shift_of_all_cells_V": {"mean": -0.135, "standard_error": 0.064, "cells": 125, "mean_from_the_stack_with_no_layer": 0.124}, "r2SCAN": {"vacuum_step_hafnia_less_silica_eV": -1.603, "slab_gap_eV": 3.759, "highest_filled_state_shares": {"O": 0.96, "Si": 0.01, "Hf": 0.02, "Nb": 0.01, "Ge": 0.0}, "lowest_empty_state_shares": {"O": 0.31, "Si": 0.02, "Hf": 0.02, "Nb": 0.62, "Ge": 0.03}, "threshold_shift_V": -0.783, "largest_force_left_eV_per_angstrom": 0.116, "dopants": {"Ge": {"effective_coordination_number": 4.64, "oxygen_bond_angstrom": 1.8, "share_of_its_oxygens_on_Si": 0.22, "share_of_its_oxygens_on_Hf": 0.67}, "Nb": {"effective_coordination_number": 4.71, "oxygen_bond_angstrom": 1.913, "share_of_its_oxygens_on_Si": 0.33, "share_of_its_oxygens_on_Hf": 0.5}}, "Si_O_Si_bridges": 43, "oxygens_on_one_Si": 10, "O_O_bonds": 0}, "structure_from_the_learned_potentials": {"cell_angstrom": [10.5, 10.5, 30.0], "elements": "O Si Si Si O O O Si O O O Si Si O Si O Si Si Si O Si O O Si O O O Si Si O O O O O Si O O Si O O Si O O O O Si O O Si O O O O Si O Si O O O Si Si O O Si O O O O O O O O Hf O O Hf O O O O Hf O O Hf Hf O Hf O O O Hf O Hf O O O O O Hf O Hf O O O Hf O O Hf O O Hf Hf O O Hf O O O O Hf Hf O O O O Hf O Hf O O Hf O O O Hf O O O Hf O Hf O O Hf O O Nb O O O O O O Ge O O Ge Nb Nb O O O Ge O O O Ge O Nb O", "tags": "11100011111001000110111001011001110001011000001100101011000001110010000121212211121221122211111221212111221211112122221122111122221211222222112111111111111111111111111111", "positions_angstrom": [[2.336, 2.518, 14.794], [4.029, 4.607, 11.642], [6.347, 7.462, 9.426], [1.159, 3.825, 6.221], [6.919, 7.622, 6.237], [6.469, 1.469, 6.458], [10.102, 4.111, 10.145], [8.855, 3.563, 11.049], [2.58, 8.715, 12.963], [9.411, 10.447, 13.124], [5.56, 8.702, 10.074], [8.874, 3.632, 6.547], [10.361, 4.846, 8.722], [5.062, 8.402, 17.553], [3.841, 4.795, 6.025], [1.033, 4.197, 7.808], [7.846, 0.888, 7.136], [7.118, 1.342, 10.025], [4.768, 10.097, 10.052], [4.77, 3.497, 5.626], [6.886, 5.648, 12.034], [10.103, 0.699, 10.549], [3.505, 6.481, 18.586], [8.081, 8.376, 7.121], [1.217, 0.791, 8.458], [8.233, 4.789, 11.859], [1.856, 8.238, 7.639], [7.861, 6.33, 14.866], [0.646, 10.371, 9.671], [8.982, 2.022, 6.84], [10.392, 9.069, 9.09], [5.569, 4.7, 12.172], [6.727, 6.524, 10.678], [8.345, 9.775, 15.612], [2.26, 1.358, 7.355], [3.602, 4.779, 7.624], [3.718, 9.927, 8.848], [9.154, 0.869, 11.83], [2.317, 4.683, 5.433], [7.655, 2.873, 10.164], [3.113, 2.178, 13.378], [7.567, 8.204, 8.68], [1.594, 2.268, 6.206], [10.159, 4.002, 5.595], [4.715, 6.122, 5.703], [6.066, 3.047, 6.509], [3.366, 6.089, 11.869], [5.546, 1.017, 9.878], [0.318, 7.854, 8.114], [0.245, 6.421, 8.888], [1.723, 9.828, 10.736], [8.157, 9.908, 6.58], [2.261, 0.918, 12.797], [4.162, 3.597, 8.567], [9.345, 2.462, 12.146], [8.784, 0.383, 14.576], [7.372, 3.883, 5.985], [3.384, 2.216, 8.168], [7.768, 0.681, 8.721], [3.17, 9.232, 7.472], [5.41, 7.195, 6.713], [2.537, 5.276, 16.255], [4.037, 4.097, 10.095], [2.642, 10.019, 12.039], [5.585, 6.609, 8.228], [2.811, 0.039, 6.579], [4.141, 10.236, 11.516], [9.612, 7.793, 6.993], [8.996, 4.578, 7.869], [4.389, 8.449, 6.781], [5.712, 3.369, 8.081], [7.587, 4.822, 15.496], [4.182, 0.004, 24.139], [9.458, 5.44, 20.386], [5.654, 0.005, 22.754], [3.354, 0.062, 20.501], [2.89, 8.762, 24.511], [8.175, 7.003, 22.559], [7.449, 1.28, 14.227], [7.349, 9.581, 18.548], [0.882, 1.781, 18.967], [8.178, 3.504, 22.561], [9.398, 8.628, 20.482], [4.182, 3.505, 24.141], [6.766, 5.257, 23.045], [1.769, 8.858, 20.933], [0.512, 5.087, 19.2], [5.65, 7.006, 22.752], [0.083, 1.754, 24.562], [0.083, 8.756, 24.564], [3.242, 3.428, 17.039], [2.697, 8.578, 16.538], [8.226, 3.649, 20.382], [7.508, 1.75, 20.738], [4.324, 5.334, 20.664], [2.929, 0.006, 22.553], [5.33, 8.753, 24.567], [0.097, 5.429, 17.254], [9.434, 3.504, 24.142], [6.84, 8.869, 20.856], [1.516, 5.259, 23.04], [4.347, 1.779, 20.774], [7.464, 4.132, 18.548], [4.634, 1.78, 13.71], [1.52, 1.756, 23.038], [0.398, 7.008, 22.749], [2.124, 3.61, 18.912], [6.77, 1.755, 23.047], [4.651, 3.819, 18.624], [10.036, 3.177, 19.49], [3.791, 10.071, 17.264], [8.055, 6.932, 20.353], [5.654, 3.506, 22.754], [7.045, 5.183, 20.98], [1.518, 8.757, 23.037], [0.403, 0.006, 22.748], [0.081, 5.256, 24.564], [5.328, 5.256, 24.567], [1.098, 7.065, 19.238], [3.421, 3.468, 20.525], [9.432, 7.005, 24.141], [8.18, 10.499, 22.561], [1.76, 5.19, 20.913], [1.037, 2.578, 17.04], [1.794, 1.728, 20.792], [8.217, 10.381, 20.374], [2.927, 3.507, 22.557], [9.437, 0.002, 24.14], [8.141, 5.257, 24.515], [8.143, 1.757, 24.516], [0.458, 8.969, 19.245], [2.887, 5.261, 24.511], [2.057, 10.387, 18.81], [9.483, 6.513, 14.861], [6.768, 8.755, 23.044], [2.923, 7.014, 22.555], [0.402, 3.507, 22.749], [2.891, 1.758, 24.51], [4.179, 7.007, 24.14], [5.331, 1.755, 24.567], [2.8, 7.009, 20.455], [5.184, 0.004, 15.805], [8.141, 8.754, 24.517], [3.865, 6.982, 16.49], [7.641, 0.557, 11.338], [6.982, 2.201, 16.662], [8.282, 8.535, 17.172], [4.202, 8.551, 20.437], [10.094, 8.898, 17.42], [3.419, 1.523, 17.207], [8.475, 7.101, 18.383], [3.15, 3.5, 12.451], [9.946, 0.414, 19.415], [5.022, 5.604, 19.001], [10.006, 1.213, 15.25], [1.558, 6.454, 14.057], [5.63, 8.738, 19.281], [6.62, 4.037, 16.902], [5.839, 1.561, 15.19], [5.467, 5.658, 17.172], [6.138, 6.956, 19.455], [7.318, 7.414, 15.912], [3.019, 7.059, 13.319], [4.973, 3.347, 15.854], [7.159, 6.473, 13.407], [0.079, 3.979, 14.739], [0.651, 2.454, 15.364], [4.845, 10.397, 19.032], [0.572, 5.628, 15.453], [4.255, 6.987, 14.527]]}, "structure_after_r2SCAN": {"cell_angstrom": [10.5, 10.5, 30.0], "elements": "O Si Si Si O O O Si O O O Si Si O Si O Si Si Si O Si O O Si O O O Si Si O O O O O Si O O Si O O Si O O O O Si O O Si O O O O Si O Si O O O Si Si O O Si O O O O O O O O Hf O O Hf O O O O Hf O O Hf Hf O Hf O O O Hf O Hf O O O O O Hf O Hf O O O Hf O O Hf O O Hf Hf O O Hf O O O O Hf Hf O O O O Hf O Hf O O Hf O O O Hf O O O Hf O Hf O O Hf O O Nb O O O O O O Ge O O Ge Nb Nb O O O Ge O O O Ge O Nb O", "tags": "11100011111001000110111001011001110001011000001100101011000001110010000121212211121221122211111221212111221211112122221122111122221211222222112111111111111111111111111111", "positions_angstrom": [[2.26, 2.518, 14.765], [4.01, 4.596, 11.635], [6.347, 7.459, 9.423], [1.159, 3.825, 6.221], [6.919, 7.622, 6.237], [6.469, 1.469, 6.458], [10.094, 4.118, 10.147], [8.845, 3.567, 11.047], [2.536, 8.706, 12.95], [9.406, 10.449, 13.106], [5.56, 8.7, 10.07], [8.874, 3.632, 6.547], [10.361, 4.846, 8.722], [4.943, 8.398, 17.536], [3.841, 4.795, 6.025], [1.033, 4.197, 7.808], [7.846, 0.888, 7.136], [7.109, 1.344, 10.019], [4.761, 10.09, 10.058], [4.77, 3.497, 5.626], [6.863, 5.638, 12.022], [10.104, 0.704, 10.54], [3.384, 6.462, 18.552], [8.081, 8.376, 7.121], [1.217, 0.791, 8.458], [8.218, 4.787, 11.867], [1.856, 8.238, 7.639], [7.786, 6.334, 14.852], [0.643, 10.372, 9.664], [8.982, 2.022, 6.84], [10.392, 9.069, 9.09], [5.552, 4.68, 12.155], [6.717, 6.513, 10.667], [8.29, 9.733, 15.549], [2.26, 1.358, 7.355], [3.602, 4.779, 7.624], [3.718, 9.927, 8.848], [9.151, 0.873, 11.814], [2.317, 4.683, 5.433], [7.646, 2.877, 10.162], [3.068, 2.171, 13.37], [7.567, 8.204, 8.68], [1.594, 2.268, 6.206], [10.159, 4.002, 5.595], [4.715, 6.122, 5.703], [6.066, 3.047, 6.509], [3.342, 6.073, 11.853], [5.538, 1.011, 9.884], [0.318, 7.854, 8.114], [0.245, 6.421, 8.888], [1.726, 9.824, 10.715], [8.157, 9.908, 6.58], [2.231, 0.912, 12.768], [4.162, 3.597, 8.567], [9.341, 2.464, 12.137], [8.741, 0.365, 14.543], [7.372, 3.883, 5.985], [3.384, 2.216, 8.168], [7.768, 0.681, 8.721], [3.17, 9.232, 7.472], [5.41, 7.195, 6.713], [2.454, 5.272, 16.195], [4.017, 4.085, 10.092], [2.63, 10.01, 12.025], [5.585, 6.609, 8.228], [2.811, 0.039, 6.579], [4.142, 10.21, 11.53], [9.612, 7.793, 6.993], [8.996, 4.578, 7.869], [4.389, 8.449, 6.781], [5.712, 3.369, 8.081], [7.513, 4.822, 15.466], [4.06, 0.018, 24.102], [9.341, 5.457, 20.35], [5.532, 0.019, 22.717], [3.23, 0.079, 20.464], [2.768, 8.775, 24.474], [8.052, 7.017, 22.522], [7.407, 1.265, 14.207], [7.243, 9.593, 18.502], [0.762, 1.8, 18.924], [8.056, 3.518, 22.524], [9.274, 8.658, 20.469], [4.06, 3.518, 24.104], [6.644, 5.271, 23.008], [1.651, 8.878, 20.901], [0.394, 5.106, 19.16], [5.527, 7.019, 22.714], [-0.039, 1.768, 24.525], [-0.039, 8.769, 24.527], [3.151, 3.441, 17.015], [2.608, 8.584, 16.477], [8.118, 3.664, 20.354], [7.389, 1.768, 20.714], [4.203, 5.359, 20.647], [2.807, 0.019, 22.516], [5.208, 8.767, 24.53], [0.034, 5.414, 17.197], [9.312, 3.518, 24.105], [6.712, 8.887, 20.811], [1.394, 5.273, 23.003], [4.214, 1.794, 20.744], [7.35, 4.136, 18.531], [4.577, 1.756, 13.728], [1.397, 1.77, 23.001], [0.276, 7.022, 22.712], [2.009, 3.624, 18.874], [6.647, 1.768, 23.01], [4.541, 3.82, 18.62], [9.922, 3.194, 19.456], [3.675, 10.084, 17.233], [7.939, 6.947, 20.311], [5.532, 3.519, 22.718], [6.928, 5.194, 20.944], [1.396, 8.771, 23.0], [0.281, 0.02, 22.711], [-0.041, 5.27, 24.527], [5.206, 5.27, 24.53], [0.984, 7.085, 19.206], [3.296, 3.488, 20.494], [9.31, 7.019, 24.104], [8.058, 10.512, 22.524], [1.637, 5.197, 20.873], [0.937, 2.6, 17.0], [1.672, 1.749, 20.752], [8.093, 10.406, 20.324], [2.805, 3.521, 22.52], [9.315, 0.016, 24.104], [8.018, 5.271, 24.478], [8.021, 1.771, 24.479], [0.332, 8.987, 19.233], [2.765, 5.275, 24.474], [1.939, 10.401, 18.774], [9.404, 6.534, 14.84], [6.646, 8.769, 23.008], [2.8, 7.028, 22.518], [0.28, 3.521, 22.712], [2.768, 1.772, 24.473], [4.057, 7.02, 24.103], [5.209, 1.768, 24.53], [2.686, 7.018, 20.416], [5.141, 0.003, 15.838], [8.018, 8.768, 24.48], [3.765, 6.987, 16.466], [7.64, 0.559, 11.327], [6.928, 2.202, 16.652], [8.198, 8.547, 17.141], [4.076, 8.555, 20.385], [10.002, 8.925, 17.395], [3.289, 1.53, 17.162], [8.409, 7.111, 18.355], [3.131, 3.492, 12.448], [9.826, 0.44, 19.389], [4.912, 5.603, 18.98], [9.941, 1.195, 15.26], [1.467, 6.431, 13.971], [5.52, 8.748, 19.247], [6.534, 4.046, 16.872], [5.8, 1.542, 15.19], [5.359, 5.64, 17.145], [6.032, 6.958, 19.41], [7.225, 7.405, 15.906], [2.952, 7.043, 13.29], [4.909, 3.326, 15.855], [7.097, 6.479, 13.39], [0.012, 3.972, 14.678], [0.573, 2.452, 15.322], [4.728, 10.41, 19.002], [0.494, 5.626, 15.394], [4.173, 6.963, 14.507]]}, "run_times": ["melt and quench of 2 cells with the learned potential PET-MAD, 64 runs (170 atoms): 2,487 to 5,472 s each on 4 vCPUs (AMD EPYC, Intel Xeon).", "r²SCAN relaxation, 128 runs (170 atoms): 121 to 1,749 s each on 16 vCPUs (AMD EPYC, Intel Xeon).", "HSE06 single point, 4 runs (170 atoms): 461 to 986 s each on 16 vCPUs (AMD EPYC, Intel Xeon)."]}